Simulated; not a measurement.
{"formula": "Ba3MgNb2O9", "space_group": "P-3m1", "property": "relaxed structure and ground state", "method": {"name": "PBEsol", "program": "dft", "in_general": "The crystal is relaxed with density functional theory in a plane-wave PAW code, using PBEsol, a GGA functional, with spin. DFT starts from a learned potential's guess (PET-MAD or PET-OMat) where that lies near the starting structure, and from the starting structure too where the guess goes far. A few collinear magnetic orders are tried wherever a moment survives, and the relaxation keeps the starting symmetry unless such an order lowers it. All this is at 0 K, for perfectly ordered crystals, without zero-point energy, spin–orbit coupling, a Hubbard U or long-range dispersion forces."}, "values": {"volume_Å3_per_atom": 13.48, "density_g_per_cm3": 6.29, "formation_energy_eV_per_atom": -3.025, "band_gap_eV": 2.86, "least_direct_gap_eV": 3.07, "magnetic_order": "none"}, "structure": {"cell": {"a": 5.751, "c": 7.059}, "sites": [["Ba", "1a", 0, 0, 0], ["Ba", "2d", "1/3", "2/3", 0.3333], ["Mg", "1b", 0, 0, 0.5], ["Nb", "2d", "1/3", "2/3", 0.8215], ["O", "3e", 0.5, 0, 0], ["O", "6i", 0.1712, 0.8288, 0.6743]], "relaxed_in": "PBEsol", "starting_structure": "a measured one from the Crystallography Open Database", "before_relaxation": {"space_group": "P-3m1", "cell": {"a": 5.775, "c": 7.088}, "sites": [["Ba", "1a", 0, 0, 0], ["Ba", "2d", "1/3", "2/3", 0.3319], ["Mg", "1b", 0, 0, 0.5], ["Nb", "2d", "1/3", "2/3", 0.8208], ["O", "3e", 0.5, 0, 0], ["O", "6i", 0.1706, 0.8294, 0.6743]]}}, "measured": ["Measured at an unlisted temperature: a = 5.775 Å and c = 7.088 Å (Lufaso, Chemistry of Materials, 2004; COD 4000398). The relaxed volume is 1.2% smaller. In the measured cell, the relaxed fractional coordinates put every atom within 0.01 Å of its measured place."], "notes_on_the_results": {"notes": ["Relaxed Ba₃MgNb₂O₉: space group P-3m1, 15 atoms in the primitive cell, 13.48 Å³ per atom, 6.29 g/cm³", "Neighbours: Ba1 has 12 O (6 at 2.86 and 6 at 2.88 Å) [BaO₁₂ cuboctahedron]. Ba2 has 12 O (9 at 2.88 and 3 at 2.90 Å) [BaO₁₂ cuboctahedron]. Mg has 6 O at 2.10 Å [MgO₆ octahedron]. Nb has 6 O (3 at 1.92 and 3 at 2.08 Å) [NbO₆ octahedron, angles 87 to 93°]. O1 has 2 Nb at 2.08 Å (180° apart) and 4 Ba at 2.88 Å. O2 has 1 Nb at 1.92 Å, 1 Mg at 2.10 Å and 4 Ba (1 at 2.86, 2 at 2.88 and 1 at 2.90 Å). The shortest Ba–Nb distance is 3.45 Å and Ba–Mg 3.52 Å.", "Formation energy: −3.025 eV per atom, from bcc Ba (space group Im-3m), hcp Mg (space group P6_3/mmc), bcc Nb (space group Im-3m) and O₂ molecules.", "Magnetism: no moments survive from a start with parallel spins.", "Band gap (PBEsol): 2.86 eV, indirect, from A to Γ. The least direct gap is 3.07 eV, at a point near k = (0, 0, 0.1). Here k is in the reciprocal axes of the conventional cell."]}, "run_times": {"this_calculation": ["PBEsol single point, 2 runs (15 atoms): 9 s (4×4×4 k-mesh, spin-polarised) and 13 s (243 k-points) on 4 vCPUs (Intel Xeon).", "PBEsol relaxation (15 atoms, 4×4×4 k-mesh, 7 steps): 13 s on 4 vCPUs (Intel Xeon).", "PBEsol single point with band energies, 3 runs (15 atoms, 4×4×4 k-mesh): from 7 s (bands at 7 k-points) to 12 s (bands at 39 k-points) on 4 vCPUs (Intel Xeon), summing to 27 s.", "Together these used 4.1 vCPU-minutes."]}}